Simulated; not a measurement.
{"formula": "C8H8CuN10O4", "space_group": "P2_1/c", "property": "relaxed structure and formation energy", "method": {"name": "r²SCAN+rVV10", "program": "dft", "known_error": "On molecular and organic crystals with hydrogen in our tests, none with a Hubbard U, it put 14 formation energies 0.1 eV per atom below their measured enthalpies, and made volumes 5% too small, on average. Its competing phases and elements may have used any of our builds. Put on one zero, their energies agreed within 0.13 meV per atom in nine of ten, but about one magnetic run in fifty ended in another state."}, "notes": ["The hull is built from a list of measured and predicted phases of these elements, in the same method. Most of those were relaxed by a learned potential and then loosely by DFT, which in a few left the potential's cell as it was.", "In our tests the cohesive energies of 22 transition metals missed by 0.4 eV per atom on average, and a compound carries its elements' errors in proportion.", "The formation energy leaves out zero-point energy, which matters with so much hydrogen, and in our tests those of compounds rich in N–H bonds lay 0.06 to 0.19 eV per atom below their measured enthalpies.", "The cohesive energy is relative to free atoms, and not to free molecules.", "An organic compound can lie far above the hull and still keep, since its bonds change only over high barriers.", "The groups are judged by their atoms' distances, and leave out bonds to metals.", "A label such as C1 counts that element's sites, in the structure's order.", "The formation energy is relative to fcc Cu, graphite, O₂ molecules, N₂ molecules and H₂ molecules.", "Our list of phases has no other structure of this formula, so none was compared.", "Without a U, the gap in r²SCAN+rVV10 of a compound with moments on an open d shell can be several times too narrow.", "r²SCAN+rVV10 can choose the wrong magnetic order, or give one to a crystal that really has none."], "caution": "Some of these results are doubtful; see the notes after them.", "structure": {"cell": {"a": 6.907, "b": 13.568, "c": 6.766, "beta": 98.76}, "sites": [["Cu", "2a", 0, 0, 0], ["C", "4e", -0.0288, 0.2221, 0.0209], ["C", "4e", 0.0845, 0.1968, 0.5038], ["C", "4e", 0.288, 0.5644, 0.2142], ["C", "4e", 0.2553, 0.1695, 0.9668], ["O", "4e", 0.19, 0.5154, 0.8526], ["O", "4e", 0.4048, 0.6176, 0.7652], ["N", "4e", 0.0796, 0.139, -0.0025], ["N", "4e", 0.2119, 0.5346, 0.3442], ["N", "4e", 0.2623, 0.2318, 0.4694], ["N", "4e", 0.3228, 0.5773, 0.8921], ["N", "4e", 0.3866, 0.6046, 0.0852], ["H", "4e", 0.0568, 0.119, 0.5129], ["H", "4e", 0.1787, 0.7176, 0.4545], ["H", "4e", 0.375, 0.123, 0.9411], ["H", "4e", 0.38, 0.1901, 0.4477]], "relaxed_in": "r²SCAN+rVV10", "before_relaxation": {"source": "a measured one from the Crystallography Open Database", "space_group": "P2_1/c", "cell": {"a": 6.797, "b": 13.558, "c": 7.217, "beta": 96.58}, "sites": [["Cu", "2a", 0, 0, 0], ["C", "4e", 0.0027, 0.2211, 0.0093], ["C", "4e", 0.121, 0.203, 0.5032], ["C", "4e", 0.2714, 0.5708, 0.2], ["C", "4e", 0.2715, 0.1586, 0.9866], ["O", "4e", 0.1828, 0.5269, 0.8465], ["O", "4e", 0.3993, 0.6198, 0.7553], ["N", "4e", 0.0981, 0.1341, 0.0008], ["N", "4e", 0.1947, 0.5434, 0.3266], ["N", "4e", 0.2902, 0.244, 0.4884], ["N", "4e", 0.3156, 0.583, 0.8842], ["N", "4e", 0.3742, 0.6099, 0.0713], ["H", "4e", 0.0908, 0.1362, 0.5083], ["H", "4e", 0.1322, 0.7265, 0.4815], ["H", "4e", 0.3747, 0.1147, 0.9761], ["H", "4e", 0.399, 0.2127, 0.4808]]}}, "values": {"formation_energy_eV_per_atom": -0.008, "energy_above_hull_meV_per_atom": 445, "cohesive_energy_eV_per_atom": 4.65, "band_gap_eV": 1.88, "gap_is_direct": false, "least_direct_gap_eV": 1.9, "density_g_per_cm3": 1.97, "volume_Å3_per_atom": 10.11, "magnetic_order": "ferromagnetic", "kind_of_order_is_decided_in_this_method": false, "net_moment_μB_per_formula_unit": 1.0, "covalent_groups_of_non_metals_per_formula_unit": {"C3H4N2": 2, "CN3O2": 2}, "dimensions_of_bonding": 0, "is_polar": false, "nearest_neighbours_Å": {"N–H": 1.02, "C–H": 1.08, "C–N": 1.16, "O–N": 1.23, "Cu–N": 1.97}, "neighbours": {"Cu": "4 N (2 at 1.97 and 2 at 1.99 Å) and 2 O at 2.55 Å", "C1 and C2": "1 H at 1.08 Å, 1 C at 1.37 Å and 1 N at 1.37 to 1.38 Å (C–C–N 106 to 109°)", "C3": "2 N at 1.16 and 1.31 Å (173° apart)", "C4": "1 H at 1.08 Å and 2 N at 1.33 and 1.34 Å (N–C–N 110°)", "O1": "1 N at 1.24 Å and 1 Cu at 2.55 Å (N–O–Cu 121°)", "O2": "1 N at 1.23 Å", "N1": "2 C at 1.33 and 1.38 Å (107° apart) and 1 Cu at 1.97 Å", "N2": "1 C at 1.16 Å and 1 Cu at 1.99 Å (C–N–Cu 160°)", "N3": "1 H at 1.02 Å and 2 C at 1.34 and 1.37 Å (C–N–C 109°)", "N4": "2 O at 1.23 and 1.24 Å and 1 N at 1.37 Å", "N5": "1 C at 1.31 Å and 1 N at 1.37 Å (C–N–N 114°)", "H1, H2 and H3": "1 C at 1.08 Å", "H4": "1 N at 1.02 Å, facing 1 N at 2.03 Å (N–H···N 178°)"}, "lowest_mixture_of_other_formulas": [{"formula": "NH4HCO3", "space_group": "Pccn", "share_of_atoms": 0.323, "formation_energy_eV_per_atom": -0.965, "structure_is_from": "the Materials Project"}, {"formula": "N2", "space_group": "P4_2/mnm", "share_of_atoms": 0.258, "formation_energy_eV_per_atom": -0.047, "structure_is_from": "the Materials Project"}, {"formula": "C", "share_of_atoms": 0.21}, {"formula": "NH4CH2O2N", "space_group": "Ibam", "share_of_atoms": 0.177, "formation_energy_eV_per_atom": -0.731, "structure_is_from": "the Materials Project"}, {"formula": "Cu", "share_of_atoms": 0.032}], "energy_above_that_mixture_meV_per_atom": 445}, "measured": ["Measured at an unlisted temperature: a = 6.797 Å, b = 13.558 Å, c = 7.217 Å and β = 96.58° (Acta Crystallographica C, 1997; COD 2006232). The relaxed volume is 5.2% smaller. In the measured cell, the relaxed fractional coordinates put every atom but H within 0.28 Å of its measured place, and every H within 0.41 Å. A measured place of H is often rough, above all where it was found with X-rays, which hardly see H and put it too near the atom that it is bonded to."], "notes_on_the_results": {"notes": ["DFT reaches this structure both by itself and after a learned potential has taken the relaxation's first steps. No distortion of lower symmetry was looked for, except any that an order of spins or orbitals brings, so the crystal may be unstable against one.", "The lowest orders that were compared lie within 1 meV per magnetic atom of each other, so in this method the crystal would order only below about 10 K, if at all, unless other pairs of spins couple more strongly.", "Its volume ends 5% smaller and its cell's c ends 6% shorter than in the measured structure from which it began. The calculation leaves out thermal and zero-point expansion.", "The strongest bonds, judged by their lengths, form separate CuC₈O₄N₁₀H₈ groups, and the shortest contact between those is N–H at 2.03 Å. Between atoms other than H it is Cu–O at 2.55 Å.", "The magnetic order is undecided, since the lowest states are too close to rank with confidence.", "The band gap runs from the top of the valence bands at Γ in the majority spin to the bottom of the conduction bands at the zone-boundary point k = (0.5, 0.5, −0.5) in the other. The least direct gap within one spin lies at the zone-boundary point k = (0.5, 0, 0). Here k is in the reciprocal axes of the conventional cell."]}, "run_times": {"relaxation_and_ground_state": ["The learned potential PET-MAD, first guess at the structure, which DFT may not use (62 atoms): 39 s on 4 vCPUs (AMD EPYC).", "r²SCAN+rVV10 single point, 22 runs: from 8 s (62 atoms, 12 k-points, light settings) to 1.9 min (124 atoms, 36 k-points, spin-polarised, light settings) on 16 vCPUs, summing to 14 min.", "r²SCAN+rVV10 relaxation, 9 runs (spin-polarised): from 14 s (62 atoms, 12 k-points, 2 steps) to 4.8 min (124 atoms, 8 k-points, 18 steps) on 16 vCPUs, summing to 15 min.", "r²SCAN+rVV10 single point with band energies, 2 runs (62 atoms, 72 k-points, spin-polarised): 2.0 min (bands at 44 k-points) and 2.6 min (bands at 60 k-points) on 16 vCPUs (Intel Xeon).", "Together these used 9.2 vCPU-hours."]}}